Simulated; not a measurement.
{"formula": "Ni9Al2Si", "space_group": "P4/mmm", "property": "magnetic moments under pressure", "method": {"name": "r²SCAN, from cells of slightly less and more volume with the shape and atoms relaxed, at 0 K", "program": "dft", "known_error": "In our tests of r²SCAN on three strongly magnetic metals, the net moment's fall with pressure was within 12% of the measured one in two of them, but three times too small in YFe₂, and in 29 crystals whose d ln m/d ln V was 1 or more, another meta-GGA found no magnetic order in half, and typically differed by a factor of two in the rest."}, "caution": "The crystal's structure or ground state is in some doubt; see the notes after the results.", "structure": {"cell": {"a": 3.507, "c": 10.514}, "sites": [["Ni", "1a", 0, 0, 0], ["Ni", "2e", 0, 0.5, 0.5], ["Ni", "2g", 0, 0, 0.3303], ["Ni", "4i", 0, 0.5, 0.161], ["Al", "2h", 0.5, 0.5, 0.3321], ["Si", "1c", 0.5, 0.5, 0]], "relaxed_in": "r²SCAN", "starting_structure": "a calculated one from the Alexandria database"}, "values": {"log_moment_slope_with_log_volume": 1.18, "hydrostatic_bulk_modulus_GPa": 213}, "ground_state": {"method": "r²SCAN", "program": "dft", "energy_above_hull_meV_per_atom": 2, "magnetic_order": "ferromagnetic"}, "notes_on_the_results": {"notes": ["With 2% less and more volume (steps of 0.02 in ln V), and the shape and atoms relaxed, in the same magnetic order, the pressure changes by +4.46 and −4.06 GPa, which is a bulk modulus of 213 GPa. Each 1% of volume changes a by 0.33% and c by 0.33%.", "The integral of the spin density's size, which is 0.28 μB per atom, changes by −2.27% when squeezed and by +2.43% when stretched, so d ln m/d ln V is 1.18. The net moment changes by −0.033 and +0.036 μB per formula unit.", "The remaining notes are on the crystal's structure and ground state.", "DFT often gives a metal weak moments that the real one lacks, so this one's may not be real."]}, "run_times": {"this_property": ["r²SCAN relaxation in a fixed cell, 7 runs (12 atoms, 726 k-points, spin-polarised): from 16 s (1 step) to 55 s (3 steps) on 16 vCPUs, summing to 3.7 min."]}}